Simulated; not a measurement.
{"formula": "MgScTa2N4", "space_group": "P2/m", "property": "Bader charges", "method": {"name": "r²SCAN, with Bader's analysis of the density", "program": "our DFT code", "known_error": "In our tests on over 100 crystals, our DFT code's and VASP's mean charges of an element differed by 0.01 e in the median, and by about 0.3 e at most, in perchlorates, where our DFT code's match a calculation with all the electrons."}, "notes": ["Sites are numbered by element in the order of the structure's list, and are given only where an element's atoms differ by 0.05 e or more.", "A Bader charge is not an oxidation state: in a salt it's usually smaller, and in an alloy it also counts how the atoms share the space.", "Our own script averages the atoms' charges, and gives any maximum of the density on a bond between two like atoms of a non-metal or metalloid to those atoms.", "Electrons between the atoms, as in an electride, count as an atom's unless the density has a maximum there.", "The values leave out spin–orbit coupling."], "values": {"mean_charges_e": {"Mg": 1.73, "Sc": 1.79, "Ta": 2.13, "N": -1.95}, "charges_of_unlike_sites_e": {"Ta1": 2.18, "Ta2": 2.09}, "mean_basin_volumes_Å3": {"Mg": 4.5, "Sc": 8.5, "Ta": 10.8, "N": 12.5}}, "structure": {"cell": {"a": 5.322, "b": 3.076, "c": 5.468, "beta": 108.92}, "sites": [["Mg", "1a", 0, 0, 0], ["Sc", "1e", 0.5, 0.5, 0], ["Ta", "1f", 0, 0.5, 0.5], ["Ta", "1g", 0.5, 0, 0.5], ["N", "2m", 0.244, 0, 0.7457], ["N", "2n", 0.2489, 0.5, 0.2555]], "relaxed_in": "r²SCAN", "starting_structure": "a calculated one from the Alexandria database"}, "ground_state": {"method": "r²SCAN", "program": "our DFT code", "energy_above_hull_meV_per_atom": 119, "magnetic_order": "none"}, "run_times": {"this_property": ["Our DFT code, r²SCAN single point with Bader charges (8 atoms, 1,008 k-points): 13 s on 16 vCPUs (Intel Xeon)."]}}